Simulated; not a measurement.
{"formula": "Ba2Co2As2N", "space_group": "P-1", "property": "electric field gradients and quadrupole couplings", "method": {"name": "r²SCAN", "program": "dft", "known_error": "In our tests on 74 crystals, none a known magnet or with a U, 83 quadrupole couplings lay typically 10% from the measured ones, but small ones can be far off, and in four salts with nearly degenerate d orbitals Fe's Mössbauer splittings were mostly 1.6 to 3 times too large."}, "notes": ["The gradients are for atoms at rest. Vzz is the tensor's principal value of largest size. A coupling is the size of eQVzz/h, for the isotope's tabulated quadrupole moment Q (Stone, IAEA, INDC(NDS)-0833, 2021).", "The gradients are those of the magnetic state, whose order, uneven filling of the orbitals or slight distortion can give a site a gradient or an asymmetry that the structure's symmetry forbids. Where it makes a site's atoms differ, the largest is given. An NQR line leaves out the hyperfine field of that order, which would split it.", "The remaining notes are on the crystal's structure and ground state.", "r²SCAN can give a metal moments that are too large, or that the real one lacks, and can choose the wrong order.", "r²SCAN puts the magnetic metals Cr, Fe and Co too low in energy beside many of their compounds, so this crystal's energy above the hull may be too high."], "caution": "Some of these results are doubtful; see the notes after them.", "structure": {"cell": {"a": 4.136, "b": 6.161, "c": 6.669, "alpha": 98.41, "beta": 107.58, "gamma": 107.48}, "sites": [["Ba", "2i", 0.248, 0.7967, 0.6925], ["Co", "2i", 0.0666, 0.2689, 0.9256], ["As", "2i", 0.4447, 0.6292, 0.2235], ["N", "1a", 0, 0, 0]], "relaxed_in": "r²SCAN", "starting_structure": "a calculated one from the Alexandria database"}, "values": {"sites": {"Ba": {"Vzz_1e21_V_per_m2": 3.6, "asymmetry": 0.93, "isotope": "137Ba", "quadrupole_coupling_size_MHz": 20.5, "highest_NQR_line_MHz": 11.7}, "Co": {"Vzz_1e21_V_per_m2": 4.58, "asymmetry": 0.29, "isotope": "59Co", "quadrupole_coupling_size_MHz": 46.5, "highest_NQR_line_MHz": 9.88}, "As": {"Vzz_1e21_V_per_m2": 5.95, "asymmetry": 0.87, "Vzz_axis": "at 87° to its shortest bond (to Co)", "isotope": "75As", "quadrupole_coupling_size_MHz": 44.7, "highest_NQR_line_MHz": 25.0}, "N": {"Vzz_1e21_V_per_m2": -1.33, "asymmetry": 0.2, "isotope": "14N", "quadrupole_coupling_size_MHz": 0.657, "highest_NQR_line_MHz": 0.526}}}, "ground_state": {"method": "r²SCAN", "program": "dft", "energy_above_hull_meV_per_atom": 4, "magnetic_order": "antiferromagnetic"}, "notes_on_the_results": {"notes": ["By Löwdin's projections, As's p orbital along the axis of Vzz holds 1.26 electrons, and the two across it 1.32 each on average. These counts move charge from anions to cations, so they compare only between sites with like neighbours, and to about 0.03 electron. In our tests an imbalance of under 0.2 electron followed the gradient poorly.", "At Ba, Co and N, a coarser mesh of k-points may change the gradient by up to a quarter, or by 0.04 × 10²¹ V/m² where it is small.", "Where the asymmetry is near 1, Vzz's sign and axis say little.", "The remaining notes are on the crystal's structure and ground state.", "The crystal's relaxation began in space group C2/m with 7 atoms in the primitive cell, and didn't keep that symmetry."]}, "run_times": {"this_property": ["r²SCAN single point with electric field gradients, 2 runs (14 atoms, spin-polarised): 84 s (330 k-points) and 2.8 min (672 k-points) on 16 vCPUs (AMD EPYC).", "r²SCAN single point (14 atoms, 384 k-points, spin-polarised): 2.4 min on 16 vCPUs (AMD EPYC).", "Together these used 1.8 vCPU-hours."]}}